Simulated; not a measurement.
{"formula": "Ba5Re3O15Cl", "space_group": "P6_3cm", "property": "dielectric response", "method": {"name": "r²SCAN perturbation theory, at 0 K", "program": "dft", "known_error": "In our tests against measurements, in r²SCAN, electronic permittivities under 5, in transition metals' compounds, were typically 10% off (4 crystals), and static ones under 20 were 4% off (85, mostly measured at room temperature)."}, "notes": ["The indices and the reflectance, at normal incidence, hold well below the gap and above the vibrations, and the polarisability is by Clausius and Mossotti's relation. A single permittivity is a mean over directions, and the single index and the reflectance follow from the mean electronic permittivity. The principal indices are listed lowest first, and the birefringence is their spread.", "Tensors have x along a and y in the plane of a and b, and a Born tensor is that of the atom at its site's listed position, with a row for each direction of the field. An element's sites are numbered in the structure's order.", "The listed frequencies are harmonic, at Γ and transverse, with each degenerate set given once. Stability away from Γ wasn't calculated.", "The static permittivity is for a cell that keeps its shape, so it leaves out any part from a piezoelectric strain.", "The values leave out spin–orbit coupling.", "The remaining notes are on the crystal's structure and ground state.", "The gap in r²SCAN is typically 20 to 30% too narrow, by our tests."], "structure": {"cell": {"a": 10.963, "c": 7.811}, "sites": [["Ba", "4b", "1/3", "2/3", 0], ["Ba", "6c", 0.2632, 0, 0.2396], ["Re", "6c", 0.3916, 0, 0.7946], ["O", "6c", 0.2965, 0, 0.6165], ["O", "12d", 0.1304, 0.5527, 0.2551], ["O", "12d", 0.1316, 0.3897, 0.9353], ["Cl", "2a", 0, 0, 0.4565]], "relaxed_in": "r²SCAN", "starting_structure": "a calculated one from the Materials Project"}, "values": {"static_permittivity": 11.6, "electronic_permittivity": 3.58, "ionic_permittivity": 8.04, "refractive_index": 1.89, "principal_refractive_indices": [1.852, 1.913, 1.913], "birefringence": 0.061, "reflectance_below_the_gap": 0.095, "electronic_polarisability_Å3_per_formula_unit": 44.9, "static_permittivity_tensor": [[12.0, 0, 0], [0, 12.0, 0], [0, 0, 10.9]], "electronic_permittivity_tensor": [[3.66, 0, 0], [0, 3.66, 0], [0, 0, 3.43]], "born_charges_e": [{"site": "Ba1", "mean": 2.85, "tensor": [[2.87, 0.26, 0], [-0.26, 2.87, 0], [0, 0, 2.82]]}, {"site": "Ba2", "mean": 2.85, "tensor": [[2.91, 0, -0.32], [0, 2.76, 0], [-0.15, 0, 2.89]]}, {"site": "Re", "mean": 4.89, "tensor": [[4.6, 0, -1.04], [0, 6.18, 0], [-1.47, 0, 3.9]]}, {"site": "O1", "mean": -1.37, "tensor": [[-1.33, 0, -0.96], [0, -0.76, 0], [-0.97, 0, -2.02]]}, {"site": "O2", "mean": -1.97, "tensor": [[-3.28, 0.37, 0.18], [0.16, -1.47, -0.26], [0.57, -0.42, -1.17]]}, {"site": "O3", "mean": -1.93, "tensor": [[-2.59, -0.17, -0.98], [-0.23, -1.27, 0.11], [-0.92, 0.17, -1.94]]}, {"site": "Cl", "mean": -1.39, "tensor": [[-1.44, 0, 0], [0, -1.44, 0], [0, 0, -1.3]]}], "infrared_active_frequencies_cm-1": [53, 58, 63, 73, 73, 88, 91, 105, 109, 113, 115, 122, 126, 139, 169, 170, 188, 215, 341, 342, 346, 359, 376, 388, 394, 423, 537, 548, 647, 698, 700, 742, 826, 828, 931, 932], "permittivity_that_each_adds": [0.23, 0.26, 0.0, 0.0, 0.37, 0.87, 0.94, 1.57, 0.37, 0.03, 0.5, 0.35, 0.28, 0.02, 0.19, 0.12, 0.02, 0.05, 0.02, 0.03, 0.02, 0.19, 0.74, 0.03, 0.08, 0.05, 0.0, 0.0, 0.04, 0.13, 0.44, 0.02, 0.04, 0.01, 0.01, 0.02], "other_optical_frequencies_cm-1": [43, 60, 66, 67, 68, 70, 72, 73, 76, 82, 88, 96, 98, 109, 117, 118, 118, 127, 128, 138, 142, 146, 151, 153, 159, 173, 183, 184, 196, 209, 211, 211, 338, 344, 353, 355, 357, 364, 382, 387, 398, 416, 426, 434, 542, 543, 652, 657, 660, 690, 705, 710, 712, 778, 836, 840, 930, 932], "highest_polar_longitudinal_frequency_cm-1": 942}, "ground_state": {"method": "r²SCAN", "program": "dft", "energy_above_hull_meV_per_atom": 0, "magnetic_order": "none"}, "notes_on_the_results": {"notes": ["Of the 8.04 that the ions add to the mean permittivity, 1.57 comes from the vibration at 105 cm⁻¹ (kinetic energy 60% Ba and 22% Cl), 0.94 from that at 91 cm⁻¹ (79% Ba and 12% Re) and 0.87 from that at 88 cm⁻¹ (56% Ba, 24% Re and 17% O). The lowest vibration that adds 0.1 or more is at 53 cm⁻¹ (44% Ba, 28% Re and 25% O), and adds 0.23. The polar vibrations' mean frequency, weighted by what each adds and taken over inverse squares, is 105 cm⁻¹.", "The lowest optical vibration's kinetic energy is 40% Ba, 39% Re and 21% O, and the highest one's 95% O."]}, "run_times": {"this_property": ["r²SCAN DFPT Γ-point phonons, permittivity and Born charges with their ground state (48 atoms, 3×3×3 k-mesh, further k-points of its own for the field's response): 11 s on one H100 GPU."]}}